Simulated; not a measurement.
{"formula": "HfPd6Au", "space_group": "P4/mmm", "property": "plasma frequency and Fermi velocity", "method": {"name": "r²SCAN", "program": "The DFT code and BoltzTraP2 26.3.1", "known_error": "In our tests on 28 metals, its plasma frequencies missed the measured ones by 13% in the median and were mostly too high, most of all in the magnets Fe and FeSn, at 1.7 and 2.6 times the measured."}, "notes": ["BoltzTraP2 interpolated the bands from 1035 irreducible k-points. The sums over the Fermi surface are at 300 K, without spin–orbit coupling. The plasma frequency is Drude's, unscreened. All electrons are taken to have one mean free path λ, which isn't calculated. Correlations that make electrons heavier are left out."], "values": {"plasma_frequency_eV": 4.54, "rms_fermi_velocity_1e5_m_per_s": 4.52, "resistivity_times_mean_free_path_1e-16_ohm_m2": 12.8, "lowest_plasma_frequency_eV": 4.26, "highest_plasma_frequency_eV": 4.68, "resistivity_times_mean_free_path_along_best_axis_1e-16_ohm_m2": 12.1, "resistivity_times_mean_free_path_along_worst_axis_1e-16_ohm_m2": 14.5}, "structure": {"cell": {"a": 5.618, "c": 3.978}, "sites": [["Hf", "1a", 0, 0, 0], ["Pd", "2f", 0, 0.5, 0], ["Pd", "4k", 0.2471, 0.2471, 0.5], ["Au", "1c", 0.5, 0.5, 0]], "relaxed_in": "r²SCAN", "starting_structure": "a calculated one from the Alexandria database"}, "ground_state": {"method": "r²SCAN", "program": "dft", "energy_above_hull_meV_per_atom": 3, "magnetic_order": "none"}, "notes_on_the_results": {"notes": ["The plasma frequency is 4.68 eV in the ab plane and 4.26 along c, with a root mean square of 4.54. On their own k-mesh, these sums have 0.61 states per eV and atom at the Fermi level.", "The resistivity times λ is 12.1 × 10⁻¹⁶ Ω m² in the ab plane and 14.5 along c, with a harmonic mean of 12.8."]}, "run_times": {"this_property": ["r²SCAN single point with band energies, 2 runs (8 atoms, 350 k-points): 17 s (bands at 70 k-points) and 25 s (bands at 165 k-points) on 4 vCPUs (AMD EPYC).", "r²SCAN single point with band energies, 5 runs (8 atoms, 350 k-points): from 11 s (bands at 392 k-points) to 25 s (bands at 1,035 k-points) on 16 vCPUs (AMD EPYC), summing to 78 s.", "BoltzTraP2, band interpolation and Boltzmann transport, 4 runs (8 atoms, 7 bands): from 9 s (165 irreducible k-points) to 15 s (1,035 irreducible k-points) on 4 vCPUs (AMD EPYC), summing to 44 s.", "Together these used 27 vCPU-minutes."]}}